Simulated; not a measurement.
{"formula": "WMoSn", "space_group": "I4/mmm", "property": "plasma frequency and Fermi velocity", "method": {"name": "r²SCAN", "program": "The DFT code and BoltzTraP2 26.3.1", "known_error": "In our tests on 28 metals, its plasma frequencies missed the measured ones by 13% in the median and were mostly too high, most of all in the magnets Fe and FeSn, at 1.7 and 2.6 times the measured."}, "notes": ["BoltzTraP2 interpolated the bands from 1235 irreducible k-points. The sums over the Fermi surface are at 300 K, without spin–orbit coupling. The plasma frequency is Drude's, unscreened. All electrons are taken to have one mean free path λ, which isn't calculated. Correlations that make electrons heavier are left out.", "The remaining notes are on the crystal's structure and ground state.", "r²SCAN puts grey tin, the reference for Sn, about 0.1 eV per atom too far below white tin, the metal (against the real difference in Mehl et al., arXiv:2010.07168). So a metal's formation energy can be about 0.1 eV too high for each Sn atom, as our fit to measured intermetallics also finds, with a wide scatter. That changes its energy above the hull only where elemental Sn is a competing phase."], "structure": {"cell": {"a": 3.195, "c": 21.957}, "sites": [["W", "4e", 0, 0, 0.2126], ["Mo", "4e", 0, 0, 0.3529], ["Sn", "4e", 0, 0, 0.065]], "relaxed_in": "r²SCAN", "starting_structure": "a calculated one from the Alexandria database"}, "values": {"plasma_frequency_eV": 3.11, "rms_fermi_velocity_1e5_m_per_s": 5.15, "resistivity_times_mean_free_path_1e-16_ohm_m2": 26.7, "lowest_plasma_frequency_eV": 1.08, "highest_plasma_frequency_eV": 3.74, "resistivity_times_mean_free_path_along_best_axis_1e-16_ohm_m2": 18.6, "resistivity_times_mean_free_path_along_worst_axis_1e-16_ohm_m2": 217}, "ground_state": {"method": "r²SCAN", "program": "dft", "energy_above_hull_meV_per_atom": 47, "magnetic_order": "none"}, "notes_on_the_results": {"notes": ["The plasma frequency is 3.74 eV in the ab plane and 1.08 along c, with a root mean square of 3.11. On their own k-mesh, these sums have 0.26 states per eV and atom at the Fermi level.", "The resistivity times λ is 18.6 × 10⁻¹⁶ Ω m² in the ab plane and 217 along c, with a harmonic mean of 26.7."]}, "run_times": {"this_property": ["r²SCAN single point with band energies, 2 runs (6 atoms, 400 k-points): 9 s (bands at 72 k-points) and 13 s (bands at 198 k-points) on 4 vCPUs (AMD EPYC).", "r²SCAN single point with band energies, 5 runs (6 atoms, 400 k-points): from 8 s (bands at 456 k-points) to 12 s (bands at 320 k-points) on 16 vCPUs (AMD EPYC), summing to 50 s.", "BoltzTraP2, band interpolation and Boltzmann transport, 4 runs (6 atoms, 4 bands): from 4 s (72 irreducible k-points) to 12 s (1,235 irreducible k-points) on 4 vCPUs (AMD EPYC), summing to 25 s.", "Together these used 16 vCPU-minutes."]}}